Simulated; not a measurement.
{"formula": "SrP3", "space_group": "C2/m", "property": "relaxed structure and formation energy", "method": {"name": "r²SCAN", "program": "dft", "known_error": "On compounds other than oxides and halides in our tests, it missed measured formation enthalpies by 0.06 eV per atom and volumes by 1.6% on average. Its competing phases and elements may have used any of our builds. Put on one zero, their energies agreed within 0.13 meV per atom in nine of ten, but about one magnetic run in fifty ended in another state."}, "notes": ["A learned potential took the relaxation's first steps, and DFT finished it. No distortion of lower symmetry was looked for, except any that an order of spins or orbitals brings, so the crystal may be unstable against one.", "The hull is built from a list of measured and predicted phases of these elements, in the same method. Most of those were relaxed by a learned potential and then loosely by DFT, which in a few left the potential's cell as it was.", "A label such as P1 counts that element's sites, in the structure's order.", "The measured crystal that matches it was made under high pressure, and may be only metastable at normal pressure.", "The formation energy is relative to fcc Sr (ferromagnetic in r²SCAN, unlike the real metal; the moments lower that metal by about 8 meV per Sr atom) and black P (measured enthalpies usually start from red P or else from white P, which lies higher)."], "caution": "Some of these results are doubtful; see the notes after them.", "values": {"formation_energy_eV_per_atom": -0.78, "energy_above_hull_meV_per_atom": 0, "cohesive_energy_eV_per_atom": 3.77, "band_gap_eV": 0.0, "states_at_fermi_level_per_eV_per_atom": 0.006, "unenhanced_sommerfeld_coefficient_mJ_per_K2_per_mol_of_atoms": 0.014, "density_g_per_cm3": 3.36, "volume_Å3_per_atom": 22.28, "magnetic_order": "none", "dimensions_of_bonding": 3, "is_polar": false, "nearest_neighbours_Å": {"P–P": 2.19, "Sr–P": 3.04}, "neighbours": {"Sr": "10 P at 3.04 to 3.49 Å [2 more P at 3.97 Å]", "P1": "3 P (2 at 2.19 and 1 at 2.27 Å) and 1 Sr at 3.25 Å", "P2": "2 P at 2.19 and 2.23 Å (106° apart) and 4 Sr at 3.04 to 3.49 Å"}, "shortest_distances_of_other_pairs_Å": {"Sr–Sr": 3.96}, "lowest_mixture_of_other_formulas": [{"formula": "Sr3P14", "space_group": "P2_1/c", "share_of_atoms": 0.531, "formation_energy_eV_per_atom": -0.57, "structure_is_from": "the Materials Project"}, {"formula": "SrP2", "space_group": "P2_1/c", "share_of_atoms": 0.469, "formation_energy_eV_per_atom": -0.955, "structure_is_from": "the Materials Project"}], "energy_above_that_mixture_meV_per_atom": -30}, "structure": {"cell": {"a": 9.199, "b": 7.343, "c": 5.747, "beta": 113.31}, "sites": [["Sr", "4i", 0.1624, 0, 0.3546], ["P", "4i", 0.4874, 0, 0.1884], ["P", "8j", 0.1406, 0.2463, 0.8215]], "relaxed_in": "r²SCAN", "before_relaxation": {"source": "a measured one from the Crystallography Open Database", "space_group": "C2/m", "cell": {"a": 9.199, "b": 7.288, "c": 5.69, "beta": 113.45}, "sites": [["Sr", "4i", 0.1618, 0, 0.3523], ["P", "4i", 0.4895, 0, 0.1906], ["P", "8j", 0.1404, 0.244, 0.8205]]}}, "measured": ["Measured at an unlisted temperature: a = 9.199 Å, b = 7.288 Å, c = 5.690 Å and β = 113.45° (Chen et al., Journal of Solid State Chemistry 173, 449, 2003; COD 1531295). That crystal was made under high pressure. The relaxed volume is 1.9% larger. In the measured cell, the relaxed fractional coordinates put every atom within 0.02 Å of its measured place."], "notes_on_the_results": {"notes": ["The states at the Fermi level are averaged over about 0.1 eV. The mesh of k-points doesn't resolve so few, so they and the Sommerfeld coefficient are only rough.", "Through its 10 P, Sr shares faces with 2 Sr, edges with 7 Sr, and corners with 4 Sr.", "Another structure of this formula, one from the Materials Project in space group C2/m too, lies 4 meV per atom below the crystal, which counts as a tie, and has nearly the same volume.", "The relaxed crystal is itself among the listed phases, one from the Materials Project, and the Materials Project or the COD lists a sample in its space group.", "No moments survive from a start with parallel spins.", "Any gap is under 0.05 eV, as the valence and conduction bands touch or nearly do.", "Its bands, in r²SCAN, touch or overlap only slightly, and that functional can close a real gap."]}, "run_times": {"relaxation_and_ground_state": ["The learned potential PET-MAD, first guess at the structure, which DFT may not use (8 atoms): 10 s on 4 vCPUs (Intel Xeon).", "r²SCAN single point, 4 runs (8 atoms): from 6 s (75 k-points, light settings) to 11 s (245 k-points) on 4 vCPUs (AMD EPYC), summing to 33 s.", "r²SCAN relaxation (8 atoms, 105 k-points, 7 steps): 9 s on 16 vCPUs (AMD EPYC).", "r²SCAN single point with band energies, 2 runs (8 atoms, 147 k-points): 9 s (bands at 192 k-points) and 15 s (bands at 1,147 k-points) on 16 vCPUs (AMD EPYC).", "r²SCAN single point with band energies, 2 runs (8 atoms, 147 k-points): 6 s (bands at 9 k-points) and 7 s (bands at 15 k-points) on 4 vCPUs (AMD EPYC).", "Together these used 13 vCPU-minutes."]}}